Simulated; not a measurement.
{"formula": "Au12In3Ga", "space_group": "P4/mmm", "property": "Mössbauer parameters", "of": {"nucleus": "197Au"}, "method": {"name": "r²SCAN", "program": "dft", "known_error": "Those of linear gold(I) were 11 to 38% too small, and those of square-planar gold(III) up to 1.9 mm/s off, most of all where the measured one is near zero."}, "notes": ["Spin–orbit coupling is left out, which can move the gradients at and beside Au and In. In our tests it moved some heavy elements' by next to nothing, and Bi's in Bi₂Se₃ by over half."], "caution": "Some of these results are doubtful; see the notes after them.", "structure": {"cell": {"a": 4.182, "c": 16.546}, "sites": [["Au", "1a", 0, 0, 0], ["Au", "1b", 0, 0, 0.5], ["Au", "2g", 0, 0, 0.2543], ["Au", "4i", 0, 0.5, 0.1271], ["Au", "4i", 0, 0.5, 0.381], ["In", "1c", 0.5, 0.5, 0], ["In", "2h", 0.5, 0.5, 0.2538], ["Ga", "1d", 0.5, 0.5, 0.5]], "relaxed_in": "r²SCAN", "starting_structure": "a calculated one from the Alexandria database"}, "values": {"sites": {"Au1": {"isomer_shift_mm_per_s": null, "quadrupole_splitting_mm_per_s": -0.88, "Vzz_1e21_V_per_m2": -8.26, "asymmetry": 0, "Vzz_axis": "along c"}, "Au2": {"isomer_shift_mm_per_s": null, "quadrupole_splitting_mm_per_s": -0.88, "Vzz_1e21_V_per_m2": -8.32, "asymmetry": 0, "Vzz_axis": "along c"}, "Au3": {"isomer_shift_mm_per_s": null, "quadrupole_splitting_mm_per_s": -0.8, "Vzz_1e21_V_per_m2": -7.59, "asymmetry": 0, "Vzz_axis": "along c"}, "Au4": {"isomer_shift_mm_per_s": null, "quadrupole_splitting_mm_per_s": -0.83, "Vzz_1e21_V_per_m2": -7.87, "asymmetry": 0.03, "Vzz_axis": "at right angles to c"}, "Au5": {"isomer_shift_mm_per_s": null, "quadrupole_splitting_mm_per_s": -1.01, "Vzz_1e21_V_per_m2": -9.5, "asymmetry": 0.02, "Vzz_axis": "at right angles to c"}}}, "ground_state": {"method": "r²SCAN", "program": "dft", "energy_above_hull_meV_per_atom": 46, "magnetic_order": "none"}, "notes_on_the_results": {"notes": ["The parameters are for atoms at rest. Velocities are for the γ ray of 77.3 keV. The splitting has the sign of eQVzz, for the ground level's tabulated quadrupole moment Q of +547 mb (Stone, IAEA, INDC(NDS)-0833, 2021). A site's number counts its element's sites in the structure's order.", "At Au1 the isomer shift comes out as +0.09 mm/s.", "At Au2 the isomer shift comes out as −0.29 mm/s.", "At Au3 the isomer shift comes out as +0.09 mm/s.", "At Au4 the isomer shift comes out as 0.00 mm/s.", "At Au4, a coarser mesh of k-points changes the quadrupole splitting by 0.05 mm/s.", "At Au5 the isomer shift comes out as +0.05 mm/s.", "At Au5, a coarser mesh of k-points changes the quadrupole splitting by 0.09 mm/s.", "By Löwdin's projections in the DFT code, Au1's d orbitals hold 9.73 electrons, and dxy + dx²−y² − (dxz + dyz)/2 − dz² is −0.04, with z along the axis of Vzz; Au2's d orbitals hold 9.71 electrons, and dxy + dx²−y² − (dxz + dyz)/2 − dz² is −0.02, with z along the axis of Vzz; Au5's d orbitals hold 9.71 electrons, and dxy + dx²−y² − (dxz + dyz)/2 − dz² is −0.04, with z along the axis of Vzz. These counts move charge from anions to cations, so they compare only between sites with like neighbours, and to about 0.03 electron. A positive imbalance makes Vzz more positive, but uneven p orbitals, which aren't counted, often outweigh it.", "The isomer shift is against a source in Pt, from the density at the nucleus by a straight line that is fitted to the measured shifts of 12 sites. It misses those by nearly a fifth of their range, so the shift isn't given as a value."]}, "run_times": {"this_property": ["r²SCAN single point with electric field gradients (16 atoms, 676 k-points): 3.2 min on 4 vCPUs (Intel Xeon).", "r²SCAN single point with electric field gradients on a coarser k-mesh as a check (16 atoms, 288 k-points): 55 s on 4 vCPUs (Intel Xeon).", "r²SCAN single point (16 atoms, 726 k-points): 41 s on 16 vCPUs (Intel Xeon).", "Together these used 27 vCPU-minutes."]}}